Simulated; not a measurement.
{"formula": "Cs2TeO4", "space_group": "Pnma", "property": "surface energy and band edges", "of": {"face": "(1 0 1)", "termination": "2 O, with Cs at 0.20 Å beneath it as cut"}, "method": {"name": "r²SCAN on a slab, with HSE06 for the band edges that are marked so", "program": "dft", "known_error": "In our tests on ten faces, ionisation energies were on average 0.4 eV off in HSE06 and 0.8 in r²SCAN, and up to 1.1 and 1.7 too low (MgO), and seven faces' affinities 0.3 and 0.4 eV off on average, and up to 0.9 and 1.2; the surface energy is untested."}, "notes": ["The band edges are the crystal's own, and leave out the face's states in the gap.", "The cut breaks 22.7 Cs–O (3.04 to 3.65 Å) bonds per nm², for the two new faces together.", "The slab is bare and stoichiometric. A learned potential (PET-OMat) chose its cut and starting positions, from which r²SCAN relaxed it, with its middle held. A reconstruction may have been missed.", "The values leave out spin–orbit coupling.", "The remaining notes are on the crystal's structure and ground state.", "The gap in r²SCAN is typically 20 to 30% too narrow, by our tests."], "caution": "The crystal's structure or ground state is in some doubt; see the notes after the results.", "structure": {"cell": {"a": 8.554, "b": 6.673, "c": 11.719}, "sites": [["Cs", "4c", 0.0028, 0.25, 0.2121], ["Cs", "4c", 0.3317, 0.25, 0.9169], ["Te", "4c", 0.2799, 0.25, 0.5791], ["O", "4c", 0.1946, 0.25, 0.4361], ["O", "4c", 0.4924, 0.25, 0.5733], ["O", "8d", 0.2099, 0.0271, 0.6534]], "relaxed_in": "r²SCAN", "starting_structure": "a calculated one from the Materials Project", "slab": {"atoms": 84, "thickness_A": 20.7, "surface_cell": {"a": 6.67, "b": 14.51, "gamma": 90.0}}}, "values": {"surface_energy_J_per_m2": 0.22, "ionisation_energy_eV": 6.37, "electron_affinity_eV": 2.62, "ionisation_energy_hse06_eV": 7.21, "electron_affinity_hse06_eV": 2.29, "gap_at_face_eV": 3.24, "filled_surface_states_above_valence_top_eV": 0.51, "tensile_surface_stress_averaged_over_directions_N_per_m": 0.0, "outer_atoms_move_out_from_slab_middle_A": {"O": -0.16}}, "ground_state": {"method": "r²SCAN", "program": "dft", "energy_above_hull_meV_per_atom": 0, "magnetic_order": "none"}, "notes_on_the_results": {"notes": ["The remaining notes are on the crystal's structure and ground state.", "Only estimates put some other structures of this formula higher, so one may still be lower. They rest partly on a stored DFT result in the DFT code's r²SCAN+rVV10, shifted by a fit to the scale of the DFT code's r²SCAN, and partly on a structure that a learned potential relaxed, and DFT didn't."]}, "run_times": {"this_property": ["The learned potential PET-OMat, first guess at the structure, which DFT may not use (28 atoms): 21 s on 4 vCPUs (AMD EPYC).", "The learned potential PET-OMat, screening and relaxations of candidate slabs, 3 runs (at most 128 atoms): from 80 s (1 face) to 18 min (13 faces) on 16 vCPUs, summing to 24 min.", "r²SCAN relaxation in a fixed cell (56 atoms, 4 k-points, cell with vacuum, 11 steps): 4.2 min on 4 vCPUs (Intel Xeon).", "r²SCAN relaxation in a fixed cell, 7 runs (cell with vacuum): from 17 s (28 atoms, 6 k-points, 7 steps) to 80 s (84 atoms, 4 k-points, 7 steps) on 16 vCPUs (AMD EPYC), summing to 4.8 min.", "r²SCAN single point, 9 runs: from 16 s (28 atoms, 4 k-points, cell with vacuum) to 49 s (56 atoms, 6 k-points, cell with vacuum) on 4 vCPUs, summing to 4.1 min.", "r²SCAN single point, 6 runs (cell with vacuum): from 18 s (56 atoms, 9 k-points) to 43 s (84 atoms, 6 k-points) on 16 vCPUs (AMD EPYC), summing to 2.7 min.", "r²SCAN single point with band energies, 4 runs (cell with vacuum): from 39 s (56 atoms, 9 k-points, bands at 16 k-points) to 88 s (84 atoms, 6 k-points, bands at 14 k-points) on 16 vCPUs (AMD EPYC), summing to 4.3 min.", "r²SCAN single point with band energies (28 atoms, 12 k-points, bands at 1 k-point): 19 s on 4 vCPUs (AMD EPYC).", "HSE06 single point (28 atoms, 12 k-points): 18 s on 32 vCPUs (AMD EPYC).", "HSE06 single point, 4 runs (cell with vacuum): from 30 s (28 atoms, 4 k-points) to 2.3 min (56 atoms, 4 k-points) on 16 vCPUs (AMD EPYC), summing to 4.4 min.", "Together these used 11 vCPU-hours.", "These runs were for 4 cuts of its faces together."]}}